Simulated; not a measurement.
{"formula": "RuSbO4", "space_group": "I4_1md", "property": "relaxed structure and formation energy", "method": {"name": "r²SCAN", "program": "dft", "known_error": "On oxides and halides in our tests, it missed measured formation enthalpies by 0.07 eV per atom and volumes by 1% on average. Its competing phases and elements may have used any of our builds. Put on one zero, their energies agreed within 0.13 meV per atom in nine of ten, but about one magnetic run in fifty ended in another state."}, "notes": ["A learned potential took the relaxation's first steps, and DFT finished it. No distortion of lower symmetry was looked for, except any that an order of spins or orbitals brings, so the crystal may be unstable against one.", "The values with spin–orbit coupling rest on a further run, with no atom moved and the spins started along c. All the others leave it out.", "The hull is built from a list of measured and predicted phases of these elements, in the same method. Most of those were relaxed by a learned potential and then loosely by DFT, which in a few left the potential's cell as it was.", "In our tests the cohesive energies of 22 transition metals missed by 0.4 eV per atom on average, and a compound carries its elements' errors in proportion.", "A label such as O1 counts that element's sites, in the structure's order.", "The formation energy is relative to hcp Ru, rhombohedral Sb and O₂ molecules.", "The magnetic orders were compared without spin–orbit coupling, which is strong on Ru, and can change which is lowest.", "r²SCAN can choose the wrong magnetic order, or give one to a crystal that really has none."], "caution": "Some of these results are doubtful; see the notes after them.", "structure": {"cell": {"a": 6.551, "c": 6.303}, "sites": [["Ru", "4a", 0, 0, 0], ["Sb", "4a", 0, 0, 0.4913], ["O", "8b", 0, 0.1923, 0.7377], ["O", "8b", 0, 0.1953, 0.248]], "relaxed_in": "r²SCAN", "before_relaxation": {"source": "a calculated one from the Alexandria database", "space_group": "I4_1md", "cell": {"a": 6.641, "c": 6.38}, "sites": [["Ru", "4a", 0, 0, 0], ["Sb", "4a", 0, 0, 0.4926], ["O", "8b", 0, 0.1913, 0.7422], ["O", "8b", 0, 0.1956, 0.2436]]}}, "values": {"formation_energy_eV_per_atom": -1.354, "energy_above_hull_meV_per_atom": 0, "cohesive_energy_eV_per_atom": 4.72, "band_gap_eV": 0.39, "gap_is_direct": false, "least_direct_gap_eV": 0.85, "density_g_per_cm3": 7.04, "volume_Å3_per_atom": 11.27, "magnetic_order": "antiferromagnetic", "kind_of_order_is_decided_in_this_method": true, "net_moment_μB_per_formula_unit": 0.0, "formation_energy_with_spin_orbit_eV_per_atom": -1.348, "band_gap_with_spin_orbit_eV": 0.35, "dimensions_of_bonding": 3, "is_polar": true, "nearest_neighbours_Å": {"Ru–O": 2.0, "Sb–O": 2.0}, "neighbours": {"Ru": "6 O (2 at 2.00, 2 at 2.02 and 2 at 2.08 Å) [RuO₆ octahedron, angles 75 to 103°]", "Sb": "6 O (4 at 2.00 and 2 at 2.02 Å) [SbO₆ octahedron, angles 78 to 101°]", "O1": "2 Sb at 2.00 and 2.02 Å and 1 Ru at 2.08 Å", "O2": "2 Ru at 2.00 and 2.02 Å and 1 Sb at 2.00 Å"}, "shortest_distances_of_other_pairs_Å": {"Ru–Sb": 3.1, "Ru–Ru": 3.63, "Sb–Sb": 3.63}, "lowest_mixture_of_other_formulas": [{"formula": "RuO2", "space_group": "P4_2/mnm", "share_of_atoms": 0.5, "formation_energy_eV_per_atom": -1.193, "structure_is_from": "the Materials Project"}, {"formula": "SbO2", "space_group": "C2/c", "share_of_atoms": 0.5, "formation_energy_eV_per_atom": -1.499, "structure_is_from": "the Materials Project"}], "energy_above_that_mixture_meV_per_atom": -8}, "notes_on_the_results": {"notes": ["Through its 6 O, Ru shares edges with 2 Sb, and corners with 4 Ru (Ru–O–Ru 130°) and 4 Sb. Through its 6 O, Sb shares edges with 2 Ru, and corners with 4 Ru and 4 Sb (Sb–O–Sb 130°).", "Learned potentials relaxed some other structures of this formula and put them higher, and DFT didn't calculate them. The nearest is in space group Cmmm, and is estimated to lie about 60 meV per atom higher.", "The relaxed crystal is itself among the listed phases, one from Alexandria.", "The band gap is indirect, from the zone-boundary point k = (0.5, 0.5, 0) to Γ. The least direct gap lies at the zone-boundary point k = (0.5, 0.5, 0). Here k is in the reciprocal axes of the conventional cell.", "Without a U, the gap in r²SCAN of a compound with moments on an open d shell can be several times too narrow."]}, "run_times": {"relaxation_and_ground_state": ["The learned potential PET-MAD, first guess at the structure, which DFT may not use (12 atoms): 14 s on 4 vCPUs (AMD EPYC).", "r²SCAN single point, 6 runs (12 atoms): from 9 s (192 k-points, light settings) to 26 s (256 k-points, spin-polarised) on 4 vCPUs (AMD EPYC), summing to 92 s.", "r²SCAN single point, 5 runs (spin-polarised): from 12 s (24 atoms, 96 k-points, light settings) to 16 s (24 atoms, 108 k-points, light settings) on 16 vCPUs (AMD EPYC), summing to 70 s.", "r²SCAN relaxation, 2 runs (12 atoms, spin-polarised): 10 s (256 k-points, 6 steps) and 10 s (5×5×5 k-mesh, 5 steps) on 16 vCPUs (AMD EPYC).", "r²SCAN single point with band energies (12 atoms, 256 k-points, bands at 136 k-points, spin-polarised): 19 s on 16 vCPUs (AMD EPYC).", "r²SCAN single point with band energies, 2 runs (12 atoms, spin-polarised): 17 s (5×5×5 k-mesh, bands at 13 k-points) and 26 s (256 k-points, bands at 9 k-points) on 4 vCPUs (AMD EPYC).", "r²SCAN+SOC single point with band energies (12 atoms, 5×5×5 k-mesh, bands at 13 k-points): 29 s on 16 vCPUs (AMD EPYC).", "Together these used 47 vCPU-minutes."]}}